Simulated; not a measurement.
{"formula": "Pd3Bi2S2", "space_group": "I2_13", "property": "plasma frequency and Fermi velocity", "method": {"name": "r²SCAN", "program": "The DFT code and BoltzTraP2 26.3.1", "known_error": "In our tests on 28 metals, its plasma frequencies missed the measured ones by 13% in the median and were mostly too high, most of all in the magnets Fe and FeSn, at 1.7 and 2.6 times the measured."}, "notes": ["BoltzTraP2 interpolated the bands from 45 irreducible k-points. The sums over the Fermi surface are at 300 K, without spin–orbit coupling. The plasma frequency is Drude's, unscreened. All electrons are taken to have one mean free path λ, which isn't calculated. Correlations that make electrons heavier are left out."], "values": {"plasma_frequency_eV": 3.4, "rms_fermi_velocity_1e5_m_per_s": 6.67, "resistivity_times_mean_free_path_1e-16_ohm_m2": 29.6}, "structure": {"cell": {"a": 8.389}, "sites": [["Pd", "12b", 0.2814, 0, 0.25], ["Bi", "8a", 0.005, 0.005, 0.005], ["S", "8a", 0.2774, 0.2774, 0.2774]], "relaxed_in": "r²SCAN", "starting_structure": "a calculated one from the Materials Project"}, "ground_state": {"method": "r²SCAN", "program": "dft", "energy_above_hull_meV_per_atom": 0, "magnetic_order": "none"}, "notes_on_the_results": {"notes": ["On their own k-mesh, these sums have 0.21 states per eV and atom at the Fermi level."]}, "run_times": {"this_property": ["r²SCAN single point with band energies (14 atoms, 6×6×6 k-mesh, bands at 23 k-points): 20 s on 4 vCPUs (AMD EPYC).", "r²SCAN single point with band energies, 2 runs (14 atoms, 6×6×6 k-mesh): 12 s (bands at 45 k-points) and 35 s (bands at 320 k-points) on 16 vCPUs (AMD EPYC).", "BoltzTraP2, band interpolation and Boltzmann transport, 2 runs (14 atoms, 4 bands): 5 s (23 irreducible k-points) and 5 s (45 irreducible k-points) on 4 vCPUs (AMD EPYC).", "Together these used 15 vCPU-minutes."]}}